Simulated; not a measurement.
{"formula": "BaMg5Bi4", "space_group": "P-3m1", "property": "electronic permittivity and Born charges", "method": {"name": "HSE06 perturbation theory, with the ions held, on the structure from r²SCAN+rVV10", "program": "dft", "known_error": "In our tests of HSE06 on 19 crystals without moments, the electronic permittivity was typically 2% from the measured one, and at worst 35% too low."}, "notes": ["The structure's stability wasn't tested in HSE06.", "The remaining notes are on the crystal's structure and ground state.", "Without spin–orbit coupling, the gap in r²SCAN+rVV10 of a compound of Pb, Bi or Po can be far wider than the real one, as it is in PbTe and Bi₂Te₃.", "With spin–orbit coupling a gap in r²SCAN+rVV10 is usually too narrow, so it needn't be nearer the real one than the gap without."], "caution": "Some of these results are doubtful; see the notes after them.", "structure": {"cell": {"a": 4.756, "c": 15.643}, "sites": [["Ba", "1a", 0, 0, 0], ["Mg", "1b", 0, 0, 0.5], ["Mg", "2d", "1/3", "2/3", 0.2048], ["Mg", "2d", "1/3", "2/3", 0.67], ["Bi", "2d", "1/3", "2/3", 0.3962], ["Bi", "2d", "1/3", "2/3", 0.8581]], "relaxed_in": "r²SCAN+rVV10", "starting_structure": "a calculated one, made by putting other elements into a structure from the Materials Project or the Crystallography Open Database and relaxing it with the learned potential PET-OMat"}, "values": {"electronic_permittivity": null, "refractive_index": null, "principal_refractive_indices": null, "birefringence": null, "reflectance_below_the_gap": null, "electronic_polarisability_Å3_per_formula_unit": null, "electronic_permittivity_tensor": null, "born_charges_e": null}, "ground_state": {"method": "r²SCAN+rVV10", "program": "dft", "energy_above_hull_meV_per_atom": 7, "magnetic_order": "none"}, "notes_on_the_results": {"notes": ["Those differ slightly, which adds to the error of any difference between the runs, and can by itself fail a check.", "The numbers that follow are only as calculated, and are too unsure to count as results. The response to a field didn't converge with the k-points of our usual mesh, and no finer one was run.", "Electronic permittivity ε∞, with the ions held: 11.81 in the plane of a and b and 12.16 along c, with a mean of 11.93. Well below the gap and above the vibrations, the mean gives a refractive index of 3.453, and the birefringence is 0.050, with the higher index for a field along c.", "Born charges in e, as means over directions: Ba +2.88 (principal values +2.18, +2.18 and +4.29), Mg1 +3.20 (principal values +2.53, +3.54 and +3.54), Mg2 +1.57, Mg3 +1.99, Bi1 −3.32 (principal values −3.64, −3.64 and −2.68), Bi2 −3.28 (principal values −4.01, −2.92 and −2.92).", "Where the gap without exact exchange is narrow or closed, as it is here, HSE06's electronic permittivity can be far off.", "Spin–orbit coupling closes the gap in r²SCAN+rVV10, so these values, which leave it out, may be far off."]}, "run_times": {"this_property": ["HSE06 single point (10 atoms, 36 k-points): 16 s on 16 vCPUs (AMD EPYC).", "HSE06 DFPT permittivity and Born charges with their ground state (10 atoms, 36 k-points): 6.1 min on 32 vCPUs (AMD EPYC).", "r²SCAN DFPT permittivity and Born charges with their ground state (10 atoms, 36 k-points): 34 s on 16 vCPUs (AMD EPYC).", "r²SCAN DFPT permittivity and Born charges with their ground state (10 atoms, 144 k-points, 1,125-point k-mesh for the density and further k-points of its own for the field's response): 2.3 min on 16 vCPUs (AMD EPYC).", "Together these used 4.1 vCPU-hours."]}}